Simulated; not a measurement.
{"material": "Mg on GaAs(001)", "family": "semiconductors under one contact", "design": {"semiconductor": "GaAs", "face": "(001)", "contact": "Mg"}, "name": "Mg on GaAs(001)", "semiconductor": "GaAs", "semiconductor_face": "(001)", "contact": "Mg", "contact_structure": "hcp", "contact_space_group": "P6_3/mmc", "spin": "none, so any magnetic order is left out", "terminating_element": null, "segregated_element": null, "method": "Periodic cells of alternating semiconductor and contact, each with two interfaces and its own orientation of the contact, which takes the strain. The learned potential PET-MAD chose each cell's endings and arrangement. Our DFT code then relaxed all but the semiconductor's middle in r²SCAN (PAW, 480 eV). A barrier joins r²SCAN's Fermi level to the bulk's HSE06 band edges through the electrostatic potential in that middle, with spin–orbit coupling in the valence edge. It and the interface energy are means of the cell's two interfaces. The interface energy is against the bulk semiconductor and the strained contact, whose strain energy is the learned potential's, at the chemical potentials given, which are in the middle of any range that is left free, and against the pure element for any added atoms. That with no reservoir has each cell at the potentials that favour it least, of those that the two crystals allow. A relaxation has settled once its forces are under 0.12 eV/Å and the next step promises under 0.03 eV, or once they are under 0.35 eV/Å and two steps have gained under 0.03 eV.", "check_against_measurements": {"summary": "The calculated electron barriers were compared with 84 published values, for cleanly laid metals and a few silicides on 16 semiconductors, and their difference between two semiconductors under one contact was 0.42 eV off (root mean square), or 0.38 eV without two partly finished cases. Diamond, SiC, GaN and ZnO were then set aside, as their barriers had been 0.6 to 1.2 eV off in separate checks of changing the contact, and on the other eleven it was 0.30 eV off, against 0.58 eV for predicting none, with barriers that were 0.16 eV too low on average, and nearly 0.4 eV on ZnS, ZnTe and CdTe. The difference between two contacts on one III–V crystal was worse than predicting none, and so was that between two nitrides or other such compounds on Si or Ge. On Ge, counting a later comparison, six of the seven contacts that were calculated under 0.35 eV measure 0.49 to 0.60. The ordered alloys, InAs, GaSb, AlSb, AlP, BP, BAs, BeTe, CdSe, the polar faces of CdS, compound contacts on any of these but Si and Ge, hole barriers, interface energies and the effect of changing the face are unchecked.", "properties": {"electron barrier": {"bar": "missed, with an error in a change of 0.42 eV, against a bar of 0.40 and 1.50 for predicting no change, once two partly finished cases are counted", "least_change_taken_as_resolved": "0.45 eV"}}, "failed": {"a barrier's change between two contacts on one III–V crystal": "an error in a change of 0.22 eV, against a bar of 0.40 and 0.17 for predicting no change", "a barrier's change between two nitrides or other such compounds on Si or Ge": "an error in a change of 0.36 eV, against a bar of 0.40 and 0.26 for predicting no change"}}, "notes": ["arsenic's chemical potential is against its layers as r²SCAN relaxed them, which lie much further apart than in grey arsenic", "every interface is clean and at 0 K; the search lets the outer 3 to 4 Å of each crystal mix, which for a reactive metal can take up most or all of the contact, as that may be only 11 Å thick", "the search is short and can miss the lowest arrangement, and the barriers have no image lowering or band bending", "the k-mesh is shifted to leave out the zone's centre, so states at a band's very edge aren't sampled; a negative barrier means that the Fermi level lies in the band, and its size is rough", "VASP supplied the band edges' small steps from the k-mesh to the true extrema, and the spin–orbit shift"], "caution": "Some of these results are doubtful; see the notes after them.", "electron_barrier_eV": 0.35, "hole_barrier_eV": 0.87, "hse06_band_gap_eV": 1.23, "interface_energy_J_per_m2": -0.12, "interface_energy_with_no_reservoir_J_per_m2": 0.18, "values_are": "means over the cells", "cells_without_a_result": 0, "barrier_standard_error_eV": 0.11, "barrier_standard_error_is": "from these cells' scatter", "chemical_potentials_against_the_elements_eV": {"Ga": -0.45, "As": -0.45, "Mg": 0.0}, "cells": [{"contact_face": "(0001)", "contact_strains_percent": [5.6, -5.3], "area_angstrom2": 96.5, "formula": "As58Ga48Mg60", "electron_barrier_eV": 0.13, "hole_barrier_eV": 1.09, "interface_energy_J_per_m2": -0.31, "k_mesh": [4, 2, 1], "largest_force_eV_per_angstrom": 0.044, "relaxation_settled": true, "thickest_mixed_layer_angstrom": 4.8, "contact_atoms": 60, "contact_atoms_over_3.6_angstrom_from_the_semiconductors": 25, "structure_from_the_learned_potential": {"lattice_angstrom": [[8.019, 0.0, 0.0], [0.0, 12.029, 0.0], [0.564, -1.055, 39.518]], "species": ["Mg", "Mg", "Mg", "Mg", "Mg", "Mg", "Mg", "Mg", "Mg", "Mg", "Mg", "As", "As", "Mg", "Mg", "Mg", "Mg", "Mg", "Mg", "Mg", "As", "As", "As", "As", "As", "As", "Mg", "Mg", "Ga", "Ga", "Ga", "Ga", "Ga", "Ga", "As", "As", "As", "As", "As", "As", "Ga", "Ga", "Ga", "Ga", "Ga", "Ga", "As", "As", "As", "As", "As", "As", "Ga", "Ga", "Ga", "Ga", "Ga", "Ga", "As", "As", "As", "As", "As", "As", "Ga", "Ga", "Ga", "Ga", "Ga", "Ga", "As", "As", "As", "As", "As", "As", "Ga", "Ga", "Ga", "Ga", "Ga", "Ga", "As", "As", "As", "As", "As", "As", "Ga", "Ga", "Ga", "Ga", "Ga", "Ga", "As", "As", "As", "As", "As", "As", "Ga", "Ga", "Ga", "Ga", "Ga", "Ga", "As", "As", "As", "As", "As", "As", "Ga", "Ga", "Ga", "Ga", "Ga", "Mg", "Mg", "Ga", "Mg", "As", "As", "As", "Mg", "Mg", "Mg", "Mg", "Mg", "Mg", "As", "As", "Mg", "As", "As", "As", "Mg", "Mg", "Mg", "Mg", "Mg", "Mg", "Mg", "Mg", "Mg", "Mg", "Mg", "Mg", "Mg", "Mg", "Mg", "Mg", "Mg", "Mg", "Mg", "Mg", "Mg", "Mg", "Mg", "Mg", "Mg", "Mg", "Mg", "Mg", "Mg", "Mg"], "cartesian_positions_angstrom": [[7.768, 5.176, -16.348], [4.845, 4.018, -16.374], [3.924, 0.71, -16.269], [2.028, 3.098, -16.171], [1.047, 11.414, -16.075], [5.481, 7.297, -15.958], [3.303, 9.396, -15.842], [0.314, 8.346, -15.823], [6.978, 1.628, -15.933], [6.116, 10.653, -15.701], [2.62, 6.162, -15.677], [6.651, 3.759, -14.476], [1.989, 1.156, -14.396], [7.567, 6.151, -13.458], [4.284, 4.317, -13.322], [0.936, 3.393, -13.166], [4.158, 0.166, -13.173], [1.942, 8.478, -13.095], [5.75, 8.722, -13.087], [7.988, 12.012, -12.983], [1.97, 5.835, -12.352], [5.478, 6.222, -11.86], [7.962, 9.743, -11.667], [3.881, 10.054, -11.592], [4.061, 2.195, -11.473], [7.99, 1.972, -11.324], [3.898, 7.694, -10.487], [3.944, 4.537, -10.365], [6.04, 10.063, -10.072], [1.829, 10.054, -10.038], [2.001, 1.908, -10.036], [6.022, 2.048, -9.963], [1.213, 5.925, -9.924], [6.786, 6.037, -9.804], [1.993, 7.987, -8.597], [6.002, 0.003, -8.591], [2.003, 3.95, -8.54], [6.018, 8.061, -8.549], [2.008, 11.994, -8.555], [6.011, 4.039, -8.485], [8.009, 12.033, -7.159], [4.016, 11.978, -7.139], [4.007, 8.01, -7.079], [8.002, 8.079, -7.067], [3.997, 4.009, -7.039], [-0.003, 3.986, -7.048], [4.007, 1.963, -5.696], [4.005, 6.016, -5.665], [4.008, 10.015, -5.68], [8.02, 1.974, -5.682], [8.024, 6.031, -5.698], [8.028, 10.068, -5.68], [6.015, 10.024, -4.253], [6.015, 2.005, -4.253], [6.015, 6.015, -4.253], [2.005, 10.024, -4.253], [2.005, 2.005, -4.253], [2.005, 6.015, -4.253], [6.015, 0.0, -2.835], [6.015, 4.01, -2.835], [6.015, 8.019, -2.835], [2.005, 12.029, -2.835], [2.005, 4.01, -2.835], [2.005, 8.019, -2.835], [0.0, 8.019, -1.418], [0.0, 0.0, -1.418], [0.0, 4.01, -1.418], [4.01, 8.019, -1.418], [4.01, 0.0, -1.418], [4.01, 4.01, -1.418], [0.0, 10.024, 0.0], [0.0, 2.005, 0.0], [0.0, 6.015, 0.0], [4.01, 10.024, 0.0], [4.01, 2.005, 0.0], [4.01, 6.015, 0.0], [2.005, 6.015, 1.418], [2.005, 10.024, 1.418], [2.005, 2.005, 1.418], [6.015, 6.015, 1.418], [6.015, 10.024, 1.418], [6.015, 2.005, 1.418], [2.005, 8.019, 2.835], [2.005, 12.029, 2.835], [2.005, 4.01, 2.835], [6.015, 8.019, 2.835], [6.015, 12.029, 2.835], [6.015, 4.01, 2.835], [4.01, 4.01, 4.253], [4.01, 8.019, 4.253], [4.01, 0.0, 4.253], [8.019, 4.01, 4.253], [8.019, 8.019, 4.253], [8.019, 0.0, 4.253], [3.971, 6.015, 5.721], [3.99, 10.023, 5.708], [3.923, 2.005, 5.66], [8.05, 6.01, 5.685], [8.074, 10.028, 5.682], [8.059, 2.003, 5.661], [5.985, 2.06, 6.903], [6.049, 10.034, 7.019], [6.029, 5.986, 7.042], [2.012, 10.039, 7.187], [1.976, 5.949, 7.196], [1.977, 2.034, 7.194], [6.011, 0.108, 8.385], [6.009, 3.935, 8.445], [2.019, 7.994, 8.584], [6.204, 8.037, 8.569], [1.902, 0.025, 8.68], [1.854, 3.969, 8.715], [4.088, 7.995, 9.862], [4.052, 0.229, 9.877], [4.006, 3.882, 9.881], [7.822, 0.742, 10.096], [7.831, 3.274, 10.182], [6.58, 10.263, 10.223], [7.016, 5.818, 10.338], [0.306, 8.16, 10.361], [1.37, 10.597, 11.238], [4.528, 5.931, 11.277], [4.161, 10.134, 11.33], [4.195, 2.036, 11.584], [6.305, 3.82, 12.598], [6.393, 0.366, 12.583], [1.877, 1.899, 12.954], [5.072, 8.068, 12.812], [0.568, 7.142, 12.93], [3.24, 5.353, 13.449], [0.849, 11.539, 13.692], [0.843, 4.265, 13.812], [3.438, 10.578, 13.933], [2.821, 7.904, 14.206], [6.837, 8.121, 14.698], [5.086, 4.173, 15.086], [4.667, 1.356, 15.141], [6.633, 10.991, 15.357], [7.48, 2.525, 15.485], [1.11, 9.092, 15.755], [7.493, 5.712, 15.715], [4.63, 6.976, 15.872], [2.472, 3.58, 15.923], [1.817, 0.378, 15.975], [6.596, 9.48, 18.234], [3.686, 8.443, 18.401], [0.852, 7.353, 18.388], [7.262, 0.761, 18.009], [4.35, 11.594, 17.818], [1.435, 10.608, 18.428], [0.234, 4.195, 18.272], [5.288, 3.195, 17.833], [2.292, 1.92, 18.415], [6.002, 6.368, 18.513], [3.115, 5.326, 18.421], [0.624, 9.043, 20.985], [5.738, 8.116, 21.057], [2.872, 6.904, 21.076], [1.452, 0.37, 20.963], [6.573, 11.301, 20.839], [3.56, 10.208, 20.814], [2.194, 3.719, 20.884], [7.319, 2.508, 20.633], [4.406, 1.441, 20.618], [-0.076, 5.926, 20.911], [5.106, 4.74, 20.83]]}, "structure_relaxed_in_r2scan": {"lattice_angstrom": [[8.019, 0.0, 0.0], [0.0, 12.029, 0.0], [0.567, -1.111, 39.542]], "species": ["Mg", "Mg", "Mg", "Mg", "Mg", "Mg", "Mg", "Mg", "Mg", "Mg", "Mg", "As", "As", "Mg", "Mg", "Mg", "Mg", "Mg", "Mg", "Mg", "As", "As", "As", "As", "As", "As", "Mg", "Mg", "Ga", "Ga", "Ga", "Ga", "Ga", "Ga", "As", "As", "As", "As", "As", "As", "Ga", "Ga", "Ga", "Ga", "Ga", "Ga", "As", "As", "As", "As", "As", "As", "Ga", "Ga", "Ga", "Ga", "Ga", "Ga", "As", "As", "As", "As", "As", "As", "Ga", "Ga", "Ga", "Ga", "Ga", "Ga", "As", "As", "As", "As", "As", "As", "Ga", "Ga", "Ga", "Ga", "Ga", "Ga", "As", "As", "As", "As", "As", "As", "Ga", "Ga", "Ga", "Ga", "Ga", "Ga", "As", "As", "As", "As", "As", "As", "Ga", "Ga", "Ga", "Ga", "Ga", "Ga", "As", "As", "As", "As", "As", "As", "Ga", "Ga", "Ga", "Ga", "Ga", "Mg", "Mg", "Ga", "Mg", "As", "As", "As", "Mg", "Mg", "Mg", "Mg", "Mg", "Mg", "As", "As", "Mg", "As", "As", "As", "Mg", "Mg", "Mg", "Mg", "Mg", "Mg", "Mg", "Mg", "Mg", "Mg", "Mg", "Mg", "Mg", "Mg", "Mg", "Mg", "Mg", "Mg", "Mg", "Mg", "Mg", "Mg", "Mg", "Mg", "Mg", "Mg", "Mg", "Mg", "Mg", "Mg"], "cartesian_positions_angstrom": [[7.787, 5.216, -16.37], [4.882, 4.049, -16.395], [3.93, 0.8, -16.275], [2.064, 3.168, -16.167], [1.095, 11.417, -16.041], [5.465, 7.307, -16.036], [3.324, 9.416, -15.821], [0.295, 8.353, -15.896], [7.021, 1.695, -16.066], [6.114, 10.668, -15.742], [2.637, 6.215, -15.666], [6.711, 3.751, -14.502], [1.986, 1.232, -14.393], [7.549, 6.211, -13.538], [4.34, 4.278, -13.374], [0.963, 3.45, -13.152], [4.098, 0.073, -13.218], [1.804, 8.564, -13.251], [5.636, 8.716, -13.214], [8.026, 12.02, -12.981], [1.936, 5.912, -12.29], [5.509, 6.198, -11.86], [7.957, 9.779, -11.621], [3.89, 10.061, -11.516], [4.062, 2.146, -11.478], [7.992, 2.002, -11.321], [3.613, 7.586, -10.826], [3.932, 4.518, -10.434], [6.009, 10.019, -10.05], [1.825, 10.06, -10.017], [2.005, 1.898, -10.041], [6.021, 2.035, -9.965], [1.183, 5.929, -9.88], [6.737, 6.039, -9.768], [2.009, 7.996, -8.572], [6.007, -0.007, -8.581], [2.001, 3.935, -8.523], [6.032, 8.057, -8.509], [2.018, 11.999, -8.528], [6.01, 4.015, -8.463], [8.008, 12.033, -7.152], [4.03, 11.978, -7.129], [4.015, 8.01, -7.096], [8.016, 8.084, -7.071], [3.996, 4.007, -7.042], [0.001, 3.981, -7.036], [4.008, 1.966, -5.682], [4.004, 6.02, -5.661], [4.009, 10.01, -5.669], [8.019, 1.972, -5.663], [8.026, 6.036, -5.686], [8.029, 10.068, -5.663], [6.015, 10.024, -4.253], [6.015, 2.005, -4.253], [6.015, 6.015, -4.253], [2.005, 10.024, -4.253], [2.005, 2.005, -4.253], [2.005, 6.015, -4.253], [6.015, 0.0, -2.835], [6.015, 4.01, -2.835], [6.015, 8.019, -2.835], [2.005, 12.029, -2.835], [2.005, 4.01, -2.835], [2.005, 8.019, -2.835], [0.0, 8.019, -1.418], [0.0, 0.0, -1.418], [0.0, 4.01, -1.418], [4.01, 8.019, -1.418], [4.01, 0.0, -1.418], [4.01, 4.01, -1.418], [0.0, 10.024, 0.0], [0.0, 2.005, 0.0], [0.0, 6.015, 0.0], [4.01, 10.024, 0.0], [4.01, 2.005, 0.0], [4.01, 6.015, 0.0], [2.005, 6.015, 1.418], [2.005, 10.024, 1.418], [2.005, 2.005, 1.418], [6.015, 6.015, 1.418], [6.015, 10.024, 1.418], [6.015, 2.005, 1.418], [2.005, 8.019, 2.835], [2.005, 12.029, 2.835], [2.005, 4.01, 2.835], [6.015, 8.019, 2.835], [6.015, 12.029, 2.835], [6.015, 4.01, 2.835], [4.01, 4.01, 4.253], [4.01, 8.019, 4.253], [4.01, 0.0, 4.253], [8.019, 4.01, 4.253], [8.019, 8.019, 4.253], [8.019, 0.0, 4.253], [3.975, 6.012, 5.709], [3.989, 10.023, 5.69], [3.92, 2.006, 5.643], [8.037, 6.009, 5.681], [8.062, 10.029, 5.676], [8.056, 2.005, 5.657], [5.979, 2.056, 6.909], [6.036, 10.022, 7.036], [6.02, 5.988, 7.073], [2.009, 10.031, 7.181], [1.972, 5.936, 7.191], [1.98, 2.055, 7.194], [6.008, 0.092, 8.37], [6.005, 3.93, 8.448], [2.005, 7.985, 8.56], [6.188, 8.042, 8.561], [1.912, 0.027, 8.646], [1.827, 3.976, 8.728], [4.076, 7.982, 9.857], [4.053, 0.198, 9.888], [3.998, 3.878, 9.893], [7.848, 0.685, 10.047], [7.803, 3.207, 10.22], [6.583, 10.286, 10.319], [7.061, 5.74, 10.404], [0.25, 8.124, 10.318], [1.389, 10.547, 11.277], [4.537, 5.944, 11.266], [4.141, 10.097, 11.315], [4.2, 2.016, 11.558], [6.305, 3.76, 12.69], [6.639, 0.647, 12.652], [2.014, 1.918, 13.168], [5.057, 8.058, 12.836], [0.562, 7.172, 12.976], [3.221, 5.422, 13.444], [0.889, 11.508, 13.672], [0.831, 4.352, 13.785], [3.498, 10.591, 13.974], [2.817, 7.957, 14.204], [6.833, 8.145, 14.708], [5.009, 4.268, 15.073], [4.69, 1.436, 15.089], [6.6, 10.945, 15.291], [7.492, 2.528, 15.415], [1.117, 9.106, 15.776], [7.427, 5.693, 15.717], [4.604, 7.004, 15.892], [2.438, 3.584, 15.887], [1.852, 0.411, 15.947], [6.628, 9.44, 18.166], [3.701, 8.435, 18.434], [0.884, 7.305, 18.335], [7.293, 0.772, 17.994], [4.38, 11.569, 17.734], [1.472, 10.621, 18.424], [0.24, 4.161, 18.214], [5.311, 3.196, 17.802], [2.311, 1.92, 18.434], [6.036, 6.34, 18.487], [3.139, 5.31, 18.403], [0.622, 9.046, 20.96], [5.727, 8.09, 21.039], [2.885, 6.888, 21.111], [1.483, 0.376, 20.996], [6.575, 11.287, 20.812], [3.561, 10.189, 20.859], [2.199, 3.708, 20.908], [7.332, 2.506, 20.598], [4.42, 1.432, 20.655], [-0.093, 5.872, 20.885], [5.092, 4.688, 20.785]]}}, {"contact_face": "(10-10)", "contact_strains_percent": [5.4, -7.0], "area_angstrom2": 64.3, "formula": "As37Ga31Mg40", "electron_barrier_eV": 0.54, "hole_barrier_eV": 0.69, "interface_energy_J_per_m2": -0.19, "k_mesh": [6, 2, 1], "largest_force_eV_per_angstrom": 0.028, "relaxation_settled": true, "thickest_mixed_layer_angstrom": 4.3, "contact_atoms": 40, "contact_atoms_over_3.6_angstrom_from_the_semiconductors": 14, "structure_from_the_learned_potential": {"lattice_angstrom": [[4.01, 4.01, 0.0], [-8.019, 8.019, 0.0], [2.024, -0.388, 38.211]], "species": ["Mg", "Mg", "Mg", "Mg", "As", "Mg", "Mg", "Mg", "As", "Mg", "Mg", "Mg", "As", "As", "As", "Mg", "Mg", "Ga", "Ga", "Ga", "Ga", "As", "As", "As", "As", "Ga", "Ga", "Ga", "Ga", "As", "As", "As", "As", "Ga", "Ga", "Ga", "Ga", "As", "As", "As", "As", "Ga", "Ga", "Ga", "Ga", "As", "As", "As", "As", "Ga", "Ga", "Ga", "Ga", "As", "As", "As", "As", "Ga", "Ga", "Ga", "Ga", "As", "As", "As", "As", "Ga", "Ga", "Ga", "Ga", "As", "As", "As", "As", "Mg", "Ga", "Ga", "Ga", "Mg", "As", "As", "Mg", "Mg", "As", "Mg", "Mg", "Mg", "Mg", "Mg", "Mg", "As", "Mg", "Mg", "Mg", "Mg", "Mg", "Mg", "Mg", "Mg", "Mg", "Mg", "Mg", "Mg", "Mg", "Mg", "Mg", "Mg", "Mg", "Mg"], "cartesian_positions_angstrom": [[-1.604, 2.376, -15.62], [-3.532, 8.674, -15.841], [-0.467, 7.552, -15.603], [1.563, 1.77, -15.544], [-5.828, 7.047, -15.027], [-3.093, 6.166, -14.274], [0.007, 4.78, -14.178], [-4.347, 11.465, -13.973], [-0.12, 2.114, -13.442], [-1.915, 8.898, -13.137], [-2.661, 3.564, -12.773], [-5.183, 8.213, -12.677], [-3.993, 5.993, -11.59], [-0.211, 5.879, -11.556], [-3.829, 10.179, -11.53], [-0.142, 0.672, -11.082], [0.135, 3.412, -11.071], [-5.95, 9.909, -10.055], [1.888, 6.107, -10.057], [-2.098, 6.022, -9.974], [-5.886, 6.009, -9.95], [2.014, 3.997, -8.598], [-2.011, 8.015, -8.548], [-2.078, 4.024, -8.52], [-5.934, 8.002, -8.502], [-8.005, 8.03, -7.12], [-0.016, 3.994, -7.128], [-0.034, 8.016, -7.068], [-3.968, 8.02, -7.054], [0.0, 2.004, -5.697], [0.0, 5.994, -5.693], [-4.01, 6.009, -5.664], [-4.008, 10.041, -5.686], [-6.015, 6.015, -4.253], [2.005, 2.005, -4.253], [2.005, 6.015, -4.253], [-2.005, 6.015, -4.253], [-6.015, 8.019, -2.835], [2.005, 4.01, -2.835], [-2.005, 4.01, -2.835], [-2.005, 8.019, -2.835], [-4.01, 4.01, -1.418], [-4.01, 8.019, -1.418], [4.01, 4.01, -1.418], [0.0, 4.01, -1.418], [-4.01, 6.015, 0.0], [-4.01, 10.024, 0.0], [0.0, 2.005, 0.0], [0.0, 6.015, 0.0], [2.005, 6.015, 1.418], [-2.005, 6.015, 1.418], [-6.015, 6.015, 1.418], [2.005, 2.005, 1.418], [-2.005, 4.01, 2.835], [-2.005, 8.019, 2.835], [-6.015, 8.019, 2.835], [2.005, 4.01, 2.835], [4.01, 4.01, 4.253], [0.0, 4.01, 4.253], [0.0, 8.019, 4.253], [-4.01, 8.019, 4.253], [-0.005, 2.002, 5.662], [0.006, 6.014, 5.68], [-4.023, 6.007, 5.704], [-4.015, 10.03, 5.664], [1.995, 1.988, 7.06], [2.017, 6.001, 7.08], [-1.987, 6.114, 7.096], [-2.051, 10.003, 7.129], [-5.965, 8.05, 8.508], [-1.946, 4.013, 8.52], [2.045, 3.969, 8.545], [-2.018, 8.034, 8.628], [-4.011, 5.089, 9.852], [-7.916, 7.928, 9.933], [-4.032, 7.89, 10.078], [0.038, 4.083, 10.012], [1.464, 6.387, 10.496], [-3.792, 9.984, 11.488], [-0.136, 1.825, 11.536], [1.977, 3.378, 12.367], [-5.171, 6.602, 12.291], [-3.612, 4.117, 12.296], [-1.099, 5.624, 12.058], [-4.081, 9.643, 14.184], [0.804, 0.874, 14.118], [-1.937, 2.435, 13.618], [-1.479, 7.983, 14.119], [-2.628, 5.208, 14.899], [0.007, 4.51, 14.228], [2.268, 3.934, 15.498], [-5.329, 6.776, 15.386], [0.203, 6.467, 16.326], [-0.618, 2.707, 16.434], [-2.647, 8.054, 16.819], [-5.626, 9.316, 16.958], [-4.973, 6.433, 18.389], [-2.142, 5.079, 17.952], [-3.872, 11.546, 17.984], [1.09, 4.317, 18.4], [-0.538, 7.429, 19.416], [-1.456, 2.653, 19.66], [-3.476, 8.837, 19.692], [1.513, 1.612, 19.821], [-5.979, 7.042, 21.204], [-2.922, 5.776, 20.789], [3.014, 3.928, 20.984], [0.056, 4.842, 21.23]]}, "structure_relaxed_in_r2scan": {"lattice_angstrom": [[4.01, 4.01, 0.0], [-8.019, 8.019, 0.0], [2.061, -0.366, 38.29]], "species": ["Mg", "Mg", "Mg", "Mg", "As", "Mg", "Mg", "Mg", "As", "Mg", "Mg", "Mg", "As", "As", "As", "Mg", "Mg", "Ga", "Ga", "Ga", "Ga", "As", "As", "As", "As", "Ga", "Ga", "Ga", "Ga", "As", "As", "As", "As", "Ga", "Ga", "Ga", "Ga", "As", "As", "As", "As", "Ga", "Ga", "Ga", "Ga", "As", "As", "As", "As", "Ga", "Ga", "Ga", "Ga", "As", "As", "As", "As", "Ga", "Ga", "Ga", "Ga", "As", "As", "As", "As", "Ga", "Ga", "Ga", "Ga", "As", "As", "As", "As", "Mg", "Ga", "Ga", "Ga", "Mg", "As", "As", "Mg", "Mg", "As", "Mg", "Mg", "Mg", "Mg", "Mg", "Mg", "As", "Mg", "Mg", "Mg", "Mg", "Mg", "Mg", "Mg", "Mg", "Mg", "Mg", "Mg", "Mg", "Mg", "Mg", "Mg", "Mg", "Mg", "Mg"], "cartesian_positions_angstrom": [[-1.602, 2.266, -15.724], [-3.524, 8.746, -15.834], [-0.464, 7.525, -15.755], [1.604, 1.839, -15.448], [-5.766, 7.086, -15.092], [-2.997, 6.203, -14.333], [-0.103, 4.769, -14.181], [-4.222, 11.371, -13.914], [-0.281, 2.081, -13.464], [-1.833, 8.978, -13.257], [-2.871, 3.494, -12.999], [-4.756, 8.232, -12.89], [-4.009, 5.989, -11.572], [-0.086, 5.864, -11.433], [-3.887, 10.189, -11.418], [-0.076, 0.68, -11.067], [0.049, 3.371, -11.102], [-5.983, 10.0, -9.992], [1.946, 6.043, -9.955], [-2.067, 6.011, -10.002], [-5.897, 6.019, -9.942], [2.0, 4.003, -8.483], [-2.017, 8.007, -8.55], [-2.074, 4.03, -8.504], [-5.957, 8.023, -8.497], [-8.003, 8.023, -7.088], [-0.034, 4.002, -7.093], [-0.04, 8.021, -7.078], [-3.979, 8.016, -7.069], [-0.003, 2.004, -5.666], [-0.006, 6.011, -5.676], [-4.014, 6.012, -5.661], [-4.002, 10.027, -5.672], [-6.015, 6.015, -4.253], [2.005, 2.005, -4.253], [2.005, 6.015, -4.253], [-2.005, 6.015, -4.253], [-6.015, 8.019, -2.835], [2.005, 4.01, -2.835], [-2.005, 4.01, -2.835], [-2.005, 8.019, -2.835], [-4.01, 4.01, -1.418], [-4.01, 8.019, -1.418], [4.01, 4.01, -1.418], [0.0, 4.01, -1.418], [-4.01, 6.015, 0.0], [-4.01, 10.024, 0.0], [0.0, 2.005, 0.0], [0.0, 6.015, 0.0], [2.005, 6.015, 1.418], [-2.005, 6.015, 1.418], [-6.015, 6.015, 1.418], [2.005, 2.005, 1.418], [-2.005, 4.01, 2.835], [-2.005, 8.019, 2.835], [-6.015, 8.019, 2.835], [2.005, 4.01, 2.835], [4.01, 4.01, 4.253], [0.0, 4.01, 4.253], [0.0, 8.019, 4.253], [-4.01, 8.019, 4.253], [-0.01, 2.002, 5.657], [-0.005, 6.015, 5.668], [-4.038, 6.009, 5.695], [-4.028, 10.03, 5.653], [1.988, 1.979, 7.062], [2.005, 5.994, 7.072], [-2.001, 6.11, 7.08], [-2.073, 9.996, 7.122], [-5.99, 8.038, 8.499], [-1.982, 4.017, 8.474], [2.016, 3.965, 8.524], [-2.053, 8.026, 8.606], [-4.035, 5.072, 9.827], [-7.954, 7.942, 9.923], [-4.059, 7.878, 10.087], [-0.017, 4.073, 9.988], [1.425, 6.36, 10.444], [-3.831, 9.985, 11.455], [-0.16, 1.865, 11.478], [1.965, 3.324, 12.392], [-5.226, 6.548, 12.288], [-3.598, 4.089, 12.255], [-1.092, 5.604, 12.032], [-4.03, 9.652, 14.187], [0.808, 0.886, 14.159], [-1.92, 2.453, 13.596], [-1.38, 7.926, 14.19], [-2.59, 5.215, 14.942], [-0.0, 4.528, 14.145], [2.228, 3.974, 15.481], [-5.237, 6.802, 15.388], [0.253, 6.471, 16.35], [-0.623, 2.735, 16.408], [-2.572, 8.111, 16.876], [-5.625, 9.365, 16.925], [-4.921, 6.511, 18.459], [-2.082, 5.092, 17.986], [-3.835, 11.547, 17.885], [1.12, 4.262, 18.35], [-0.486, 7.458, 19.498], [-1.4, 2.598, 19.61], [-3.4, 8.89, 19.811], [1.563, 1.529, 19.779], [-5.893, 7.103, 21.319], [-2.879, 5.829, 20.822], [3.042, 3.868, 20.949], [0.083, 4.81, 21.202]]}}, {"contact_face": "(0001)", "contact_strains_percent": [2.9, -1.0], "area_angstrom2": 80.4, "formula": "As46Ga40Mg54", "electron_barrier_eV": 0.53, "hole_barrier_eV": 0.69, "interface_energy_J_per_m2": 0.04, "k_mesh": [6, 2, 1], "largest_force_eV_per_angstrom": 0.067, "relaxation_settled": true, "thickest_mixed_layer_angstrom": 3.1, "contact_atoms": 54, "contact_atoms_over_3.6_angstrom_from_the_semiconductors": 31, "structure_from_the_learned_potential": {"lattice_angstrom": [[4.01, 4.01, 0.0], [-12.029, 8.019, 0.0], [4.908, -2.404, 39.285]], "species": ["Mg", "Mg", "Mg", "Mg", "Mg", "Mg", "Mg", "Mg", "Mg", "Mg", "Mg", "Mg", "Mg", "Mg", "Mg", "Mg", "Mg", "Mg", "As", "As", "As", "As", "As", "Ga", "Ga", "Ga", "Ga", "Ga", "As", "As", "As", "As", "As", "Ga", "Ga", "Ga", "Ga", "Ga", "As", "As", "As", "As", "As", "Ga", "Ga", "Ga", "Ga", "Ga", "As", "As", "As", "As", "As", "Ga", "Ga", "Ga", "Ga", "Ga", "As", "As", "As", "As", "As", "Ga", "Ga", "Ga", "Ga", "Ga", "As", "As", "As", "As", "As", "Ga", "Ga", "Ga", "Ga", "Ga", "As", "As", "As", "As", "As", "Ga", "Ga", "Ga", "Ga", "Ga", "As", "As", "As", "As", "As", "Ga", "Ga", "Ga", "Ga", "Ga", "Mg", "As", "As", "As", "As", "Mg", "Mg", "Mg", "Mg", "Mg", "Mg", "Mg", "Mg", "As", "As", "Mg", "Mg", "Mg", "Mg", "Mg", "Mg", "Mg", "Mg", "Mg", "Mg", "Mg", "Mg", "Mg", "Mg", "Mg", "Mg", "Mg", "Mg", "Mg", "Mg", "Mg", "Mg", "Mg", "Mg", "Mg", "Mg", "Mg"], "cartesian_positions_angstrom": [[-3.358, 5.718, -15.843], [-7.702, 10.212, -15.756], [-0.085, 6.588, -15.81], [-0.984, 3.589, -15.772], [-5.461, 8.002, -15.77], [-6.337, 4.748, -15.764], [-8.553, 7.052, -15.693], [2.173, 4.446, -15.666], [1.271, 1.343, -15.57], [-6.23, 6.566, -13.288], [-1.83, 5.425, -13.3], [-1.942, 2.356, -13.242], [-6.128, 9.599, -13.221], [3.897, 3.943, -13.114], [-3.631, 7.987, -13.116], [-4.486, 4.061, -13.106], [0.708, 3.754, -13.033], [-8.926, 8.324, -12.889], [0.04, 5.957, -11.487], [-8.097, 6.086, -11.471], [-4.01, 6.017, -11.472], [0.044, 1.897, -11.398], [-8.015, 10.107, -11.319], [-6.037, 6.024, -9.973], [-1.996, 6.0, -9.967], [-1.962, 1.986, -9.938], [1.996, 2.0, -9.885], [-6.023, 10.028, -9.875], [-2.005, 8.017, -8.561], [-2.005, 4.002, -8.54], [-6.008, 8.002, -8.514], [1.993, 4.013, -8.495], [-10.011, 8.019, -8.471], [-4.013, 4.013, -7.116], [-3.996, 8.004, -7.103], [-0.014, 4.015, -7.086], [4.005, 4.01, -7.077], [-8.004, 8.015, -7.069], [-0.003, 2.008, -5.673], [-8.014, 5.998, -5.678], [-8.017, 10.023, -5.668], [-0.005, 6.023, -5.682], [-4.007, 6.006, -5.683], [-6.015, 10.024, -4.253], [-2.005, 6.015, -4.253], [-6.015, 6.015, -4.253], [2.005, 2.005, -4.253], [-2.005, 2.005, -4.253], [-10.024, 8.019, -2.835], [-6.015, 4.01, -2.835], [-6.015, 8.019, -2.835], [2.005, 4.01, -2.835], [-2.005, 4.01, -2.835], [-4.01, 8.019, -1.418], [0.0, 4.01, -1.418], [-4.01, 4.01, -1.418], [-8.019, 8.019, -1.418], [0.0, 0.0, -1.418], [-8.019, 6.015, 0.0], [0.0, 6.015, 0.0], [-4.01, 6.015, 0.0], [-8.019, 10.024, 0.0], [0.0, 2.005, 0.0], [-2.005, 6.015, 1.418], [2.005, 2.005, 1.418], [-2.005, 2.005, 1.418], [-6.015, 6.015, 1.418], [-6.015, 10.024, 1.418], [-2.005, 8.019, 2.835], [2.005, 4.01, 2.835], [-2.005, 4.01, 2.835], [-6.015, 8.019, 2.835], [-10.024, 8.019, 2.835], [0.0, 4.01, 4.253], [-8.019, 8.019, 4.253], [0.0, 0.0, 4.253], [-4.01, 4.01, 4.253], [-4.01, 8.019, 4.253], [-0.023, 6.022, 5.665], [-7.993, 10.024, 5.674], [0.012, 2.002, 5.668], [-4.048, 6.007, 5.684], [-8.009, 6.015, 5.695], [-2.013, 2.037, 7.042], [-9.995, 10.031, 7.071], [-2.045, 6.0, 7.073], [-5.999, 10.031, 7.11], [-6.027, 6.004, 7.159], [1.987, 4.052, 8.441], [-1.988, 4.003, 8.508], [-2.066, 7.953, 8.542], [-9.926, 8.034, 8.534], [-5.981, 8.049, 8.608], [0.002, 0.172, 9.776], [-4.026, 3.833, 9.853], [0.036, 4.007, 9.929], [-3.971, 8.003, 10.134], [-7.93, 7.948, 10.172], [-5.648, 10.037, 10.978], [-4.299, 5.793, 11.305], [-8.21, 10.266, 11.303], [0.09, 2.023, 11.393], [0.15, 5.953, 11.45], [-6.927, 5.838, 12.045], [-2.028, 5.681, 12.753], [-4.892, 7.711, 13.115], [1.829, 3.05, 13.052], [-11.207, 8.03, 13.132], [-1.77, 2.263, 13.114], [-4.178, 3.972, 13.235], [-7.718, 8.659, 13.329], [-9.18, 6.38, 13.765], [-2.535, 7.885, 14.163], [-7.075, 6.017, 15.584], [-1.973, 4.114, 15.633], [1.09, 5.006, 15.672], [0.233, 1.968, 15.709], [-8.624, 10.965, 15.763], [-9.464, 8.056, 15.874], [-6.188, 8.924, 15.934], [-3.983, 6.507, 15.967], [-4.903, 3.314, 16.12], [-5.843, 6.969, 18.408], [-2.766, 7.883, 18.519], [-8.078, 9.17, 18.417], [-8.917, 6.103, 18.414], [1.628, 3.268, 18.316], [-11.274, 8.214, 18.357], [-0.616, 5.465, 18.397], [-1.538, 2.368, 18.292], [-3.647, 4.71, 18.458], [-7.15, 5.676, 21.04], [-4.074, 6.494, 21.035], [-9.413, 7.866, 20.965], [-6.241, 8.777, 21.008], [0.333, 2.009, 20.892], [-8.569, 10.957, 20.934], [-1.859, 4.236, 20.98], [1.242, 5.138, 20.907], [-4.968, 3.374, 21.002]]}, "structure_relaxed_in_r2scan": {"lattice_angstrom": [[4.01, 4.01, 0.0], [-12.029, 8.019, 0.0], [4.893, -2.408, 39.442]], "species": ["Mg", "Mg", "Mg", "Mg", "Mg", "Mg", "Mg", "Mg", "Mg", "Mg", "Mg", "Mg", "Mg", "Mg", "Mg", "Mg", "Mg", "Mg", "As", "As", "As", "As", "As", "Ga", "Ga", "Ga", "Ga", "Ga", "As", "As", "As", "As", "As", "Ga", "Ga", "Ga", "Ga", "Ga", "As", "As", "As", "As", "As", "Ga", "Ga", "Ga", "Ga", "Ga", "As", "As", "As", "As", "As", "Ga", "Ga", "Ga", "Ga", "Ga", "As", "As", "As", "As", "As", "Ga", "Ga", "Ga", "Ga", "Ga", "As", "As", "As", "As", "As", "Ga", "Ga", "Ga", "Ga", "Ga", "As", "As", "As", "As", "As", "Ga", "Ga", "Ga", "Ga", "Ga", "As", "As", "As", "As", "As", "Ga", "Ga", "Ga", "Ga", "Ga", "Mg", "As", "As", "As", "As", "Mg", "Mg", "Mg", "Mg", "Mg", "Mg", "Mg", "Mg", "As", "As", "Mg", "Mg", "Mg", "Mg", "Mg", "Mg", "Mg", "Mg", "Mg", "Mg", "Mg", "Mg", "Mg", "Mg", "Mg", "Mg", "Mg", "Mg", "Mg", "Mg", "Mg", "Mg", "Mg", "Mg", "Mg", "Mg", "Mg"], "cartesian_positions_angstrom": [[-3.339, 5.721, -15.877], [-7.69, 10.201, -15.741], [-0.09, 6.592, -15.848], [-0.968, 3.585, -15.793], [-5.445, 8.006, -15.766], [-6.329, 4.728, -15.736], [-8.536, 7.047, -15.721], [2.185, 4.427, -15.685], [1.304, 1.329, -15.586], [-6.262, 6.578, -13.286], [-1.801, 5.421, -13.345], [-1.961, 2.367, -13.23], [-6.103, 9.623, -13.204], [3.924, 3.953, -13.08], [-3.632, 7.983, -13.043], [-4.49, 4.078, -13.102], [0.699, 3.747, -13.004], [-8.878, 8.322, -12.943], [0.025, 5.956, -11.464], [-8.086, 6.096, -11.417], [-4.016, 6.003, -11.427], [0.024, 1.905, -11.358], [-8.036, 10.09, -11.305], [-6.033, 6.029, -9.946], [-2.004, 5.996, -9.956], [-1.975, 1.999, -9.93], [1.993, 1.994, -9.881], [-6.042, 10.026, -9.88], [-2.01, 8.013, -8.546], [-2.011, 4.006, -8.519], [-6.013, 8.011, -8.498], [1.986, 4.014, -8.495], [-10.025, 8.016, -8.469], [-4.021, 4.012, -7.108], [-3.999, 8.006, -7.097], [-0.014, 4.014, -7.084], [3.996, 4.01, -7.078], [-8.014, 8.014, -7.072], [-0.004, 2.008, -5.668], [-8.016, 6.002, -5.672], [-8.02, 10.023, -5.664], [-0.005, 6.022, -5.675], [-4.009, 6.007, -5.674], [-6.015, 10.024, -4.253], [-2.005, 6.015, -4.253], [-6.015, 6.015, -4.253], [2.005, 2.005, -4.253], [-2.005, 2.005, -4.253], [-10.024, 8.019, -2.835], [-6.015, 4.01, -2.835], [-6.015, 8.019, -2.835], [2.005, 4.01, -2.835], [-2.005, 4.01, -2.835], [-4.01, 8.019, -1.418], [0.0, 4.01, -1.418], [-4.01, 4.01, -1.418], [-8.019, 8.019, -1.418], [0.0, 0.0, -1.418], [-8.019, 6.015, 0.0], [0.0, 6.015, 0.0], [-4.01, 6.015, 0.0], [-8.019, 10.024, 0.0], [0.0, 2.005, 0.0], [-2.005, 6.015, 1.418], [2.005, 2.005, 1.418], [-2.005, 2.005, 1.418], [-6.015, 6.015, 1.418], [-6.015, 10.024, 1.418], [-2.005, 8.019, 2.835], [2.005, 4.01, 2.835], [-2.005, 4.01, 2.835], [-6.015, 8.019, 2.835], [-10.024, 8.019, 2.835], [0.0, 4.01, 4.253], [-8.019, 8.019, 4.253], [0.0, 0.0, 4.253], [-4.01, 4.01, 4.253], [-4.01, 8.019, 4.253], [-0.023, 6.023, 5.659], [-7.997, 10.024, 5.661], [0.007, 2.007, 5.65], [-4.048, 6.005, 5.678], [-8.012, 6.014, 5.681], [-2.01, 2.038, 7.035], [-10.004, 10.04, 7.05], [-2.041, 6.001, 7.071], [-6.006, 10.023, 7.101], [-6.034, 6.003, 7.153], [1.996, 4.052, 8.424], [-1.974, 4.001, 8.491], [-2.073, 7.957, 8.528], [-9.936, 8.049, 8.476], [-6.001, 8.041, 8.583], [0.019, 0.145, 9.755], [-4.02, 3.828, 9.827], [0.051, 3.998, 9.916], [-3.987, 7.994, 10.136], [-7.975, 7.934, 10.129], [-5.628, 10.02, 11.03], [-4.299, 5.772, 11.277], [-8.192, 10.23, 11.247], [0.131, 2.005, 11.342], [0.162, 5.954, 11.39], [-6.898, 5.904, 11.986], [-2.03, 5.665, 12.67], [-4.893, 7.746, 13.099], [1.862, 3.006, 13.032], [-11.234, 8.017, 13.116], [-1.756, 2.248, 13.027], [-4.173, 3.955, 13.218], [-7.704, 8.657, 13.324], [-9.203, 6.411, 13.776], [-2.538, 7.838, 14.167], [-7.059, 6.078, 15.464], [-1.964, 4.136, 15.531], [1.115, 5.008, 15.632], [0.233, 1.971, 15.684], [-8.586, 10.948, 15.728], [-9.429, 8.068, 15.852], [-6.168, 8.928, 15.899], [-3.985, 6.506, 15.978], [-4.88, 3.377, 16.134], [-5.847, 6.96, 18.386], [-2.751, 7.874, 18.571], [-8.049, 9.174, 18.436], [-8.917, 6.088, 18.416], [1.652, 3.287, 18.302], [-11.237, 8.232, 18.352], [-0.604, 5.485, 18.443], [-1.535, 2.402, 18.312], [-3.643, 4.727, 18.492], [-7.151, 5.669, 21.125], [-4.083, 6.497, 21.122], [-9.406, 7.851, 21.032], [-6.26, 8.758, 21.06], [0.333, 2.027, 20.958], [-8.559, 10.951, 20.996], [-1.86, 4.233, 21.054], [1.243, 5.148, 20.991], [-4.956, 3.369, 21.127]]}}, {"contact_face": "(0001)", "contact_strains_percent": [6.9, 2.9], "area_angstrom2": 48.2, "formula": "As26Ga23Mg28", "electron_barrier_eV": 0.21, "hole_barrier_eV": 1.02, "interface_energy_J_per_m2": -0.03, "rough_electron_barriers_at_the_semiconductors_upper_and_lower_faces_from_the_field_in_its_middle_eV": [0.31, 0.11], "depth_of_the_deepest_atom_whose_bonding_differs_from_the_bulks_angstrom": 4.1, "k_mesh": [6, 4, 1], "largest_force_eV_per_angstrom": 0.058, "relaxation_settled": true, "thickest_mixed_layer_angstrom": 2.7, "contact_atoms": 28, "contact_atoms_over_3.6_angstrom_from_the_semiconductors": 10, "structure_from_the_learned_potential": {"lattice_angstrom": [[4.01, 4.01, 0.0], [-8.019, 4.01, 0.0], [-1.66, 1.591, 35.72]], "species": ["Mg", "Mg", "Mg", "Mg", "Mg", "Ga", "As", "As", "Mg", "Mg", "Mg", "Ga", "Ga", "Mg", "As", "As", "As", "Ga", "Ga", "Ga", "As", "As", "As", "Ga", "Ga", "Ga", "As", "As", "As", "Ga", "Ga", "Ga", "As", "As", "As", "Ga", "Ga", "Ga", "As", "As", "As", "Ga", "Ga", "Ga", "As", "As", "As", "Ga", "Ga", "Ga", "As", "As", "As", "Mg", "Ga", "Ga", "Mg", "Mg", "Mg", "As", "As", "As", "Mg", "Mg", "Mg", "Mg", "Mg", "Mg", "Mg", "Mg", "Mg", "Mg", "Mg", "Mg", "Mg", "Mg", "Mg"], "cartesian_positions_angstrom": [[0.516, 3.27, -14.3], [-1.874, 5.585, -14.178], [-2.508, 2.33, -14.084], [-5.046, 4.709, -14.023], [3.752, 3.881, -13.958], [-0.104, 1.953, -12.063], [-0.281, 6.054, -12.005], [-4.505, 5.978, -11.739], [1.696, 4.205, -11.642], [-2.444, 4.16, -11.433], [-6.404, 3.573, -11.378], [1.614, 1.971, -9.87], [-1.007, 2.032, -9.762], [-0.201, 5.981, -9.358], [-2.002, 4.049, -8.653], [-5.996, 3.903, -8.61], [1.97, 4.052, -8.576], [-7.984, 3.975, -7.15], [-4.019, 4.069, -7.104], [-0.043, 3.978, -7.05], [-4.008, 6.033, -5.678], [0.004, 1.959, -5.697], [-4.013, 2.023, -5.696], [-2.005, 2.005, -4.253], [-2.005, 6.015, -4.253], [-6.015, 6.015, -4.253], [-2.005, 4.01, -2.835], [-6.015, 4.01, -2.835], [2.005, 4.01, -2.835], [0.0, 0.0, -1.418], [0.0, 4.01, -1.418], [-4.01, 4.01, -1.418], [0.0, 2.005, 0.0], [0.0, 6.015, 0.0], [-4.01, 6.015, 0.0], [-2.005, 6.015, 1.418], [2.005, 2.005, 1.418], [-2.005, 2.005, 1.418], [-6.015, 4.01, 2.835], [2.005, 4.01, 2.835], [-2.005, 4.01, 2.835], [0.0, 4.01, 4.253], [-4.01, 4.01, 4.253], [0.0, 0.0, 4.253], [0.047, 6.011, 5.691], [-4.019, 6.016, 5.688], [-0.044, 2.003, 5.686], [-1.961, 6.033, 7.068], [1.941, 1.974, 7.08], [-1.995, 2.043, 7.215], [2.033, 3.932, 8.689], [-2.026, 4.085, 8.679], [-5.977, 3.987, 8.664], [-4.02, 5.845, 9.292], [0.016, 5.584, 9.358], [0.045, 1.57, 9.378], [-2.009, 3.805, 11.395], [-5.961, 3.794, 11.396], [1.956, 3.771, 11.427], [-0.01, 1.735, 11.979], [0.037, 5.839, 11.95], [-4.041, 5.843, 11.946], [-1.891, 1.708, 13.98], [-4.107, 3.994, 13.969], [-3.566, 7.388, 14.07], [1.494, 2.301, 14.143], [-0.99, 4.846, 14.198], [0.886, 4.272, 16.555], [0.015, 1.1, 16.618], [-1.578, 6.77, 16.511], [-2.356, 3.486, 16.543], [-4.745, 5.893, 16.593], [-0.517, 2.894, 19.118], [2.638, 3.722, 19.128], [-2.945, 5.354, 19.037], [-3.689, 2.139, 19.073], [-6.113, 4.517, 19.117]]}, "structure_relaxed_in_r2scan": {"lattice_angstrom": [[4.01, 4.01, 0.0], [-8.019, 4.01, 0.0], [-1.705, 1.6, 35.69]], "species": ["Mg", "Mg", "Mg", "Mg", "Mg", "Ga", "As", "As", "Mg", "Mg", "Mg", "Ga", "Ga", "Mg", "As", "As", "As", "Ga", "Ga", "Ga", "As", "As", "As", "Ga", "Ga", "Ga", "As", "As", "As", "Ga", "Ga", "Ga", "As", "As", "As", "Ga", "Ga", "Ga", "As", "As", "As", "Ga", "Ga", "Ga", "As", "As", "As", "Ga", "Ga", "Ga", "As", "As", "As", "Mg", "Ga", "Ga", "Mg", "Mg", "Mg", "As", "As", "As", "Mg", "Mg", "Mg", "Mg", "Mg", "Mg", "Mg", "Mg", "Mg", "Mg", "Mg", "Mg", "Mg", "Mg", "Mg"], "cartesian_positions_angstrom": [[0.531, 3.249, -14.299], [-1.9, 5.598, -14.129], [-2.527, 2.336, -14.072], [-5.041, 4.719, -14.04], [3.781, 3.904, -13.963], [-0.114, 2.007, -12.029], [-0.29, 6.043, -11.982], [-4.44, 5.967, -11.774], [1.734, 4.192, -11.677], [-2.426, 4.135, -11.43], [-6.383, 3.626, -11.402], [1.601, 1.995, -9.875], [-1.046, 2.023, -9.728], [-0.288, 5.981, -9.374], [-2.025, 4.059, -8.623], [-5.996, 3.926, -8.593], [1.974, 4.043, -8.53], [-7.985, 3.964, -7.138], [-4.019, 4.079, -7.096], [-0.052, 3.974, -7.046], [-4.009, 6.029, -5.653], [0.002, 1.956, -5.685], [-4.014, 2.032, -5.684], [-2.005, 2.005, -4.253], [-2.005, 6.015, -4.253], [-6.015, 6.015, -4.253], [-2.005, 4.01, -2.835], [-6.015, 4.01, -2.835], [2.005, 4.01, -2.835], [0.0, 0.0, -1.418], [0.0, 4.01, -1.418], [-4.01, 4.01, -1.418], [0.0, 2.005, 0.0], [0.0, 6.015, 0.0], [-4.01, 6.015, 0.0], [-2.005, 6.015, 1.418], [2.005, 2.005, 1.418], [-2.005, 2.005, 1.418], [-6.015, 4.01, 2.835], [2.005, 4.01, 2.835], [-2.005, 4.01, 2.835], [0.0, 4.01, 4.253], [-4.01, 4.01, 4.253], [0.0, 0.0, 4.253], [0.04, 6.01, 5.68], [-4.006, 6.013, 5.674], [-0.04, 2.005, 5.673], [-1.958, 6.043, 7.096], [1.958, 1.966, 7.073], [-1.998, 2.021, 7.212], [2.044, 3.906, 8.67], [-2.043, 4.05, 8.669], [-6.034, 3.999, 8.642], [-4.033, 5.827, 9.281], [0.048, 5.547, 9.304], [0.003, 1.706, 9.342], [-1.986, 3.801, 11.391], [-5.955, 3.787, 11.362], [1.979, 3.773, 11.415], [0.02, 1.698, 12.001], [0.063, 5.826, 11.906], [-4.016, 5.822, 11.934], [-1.886, 1.703, 13.96], [-4.109, 3.986, 13.934], [-3.542, 7.412, 14.032], [1.481, 2.354, 14.148], [-0.985, 4.861, 14.159], [0.877, 4.306, 16.557], [0.001, 1.11, 16.62], [-1.575, 6.766, 16.495], [-2.354, 3.478, 16.511], [-4.746, 5.894, 16.59], [-0.547, 2.902, 19.094], [2.634, 3.745, 19.097], [-2.956, 5.353, 19.018], [-3.697, 2.164, 19.061], [-6.153, 4.506, 19.085]]}}], "notes_on_the_results": {"notes": ["in cells 1, 2, 3 and 4 the two interfaces together are rich in the semiconductor's anions, as the search could choose among a face's endings and add atoms; a real contact with fewer to draw on could have another barrier", "at electron barriers under 0.23 eV the Fermi level is inside r²SCAN's own conduction band, whose electrons may hold the barrier up", "in all of its cells the two crystals have mixed, so the interface isn't abrupt: the barrier there is that of the mixed layer found, and not of the contact's own crystal and face, and the interface energy includes the heat of that reaction, as far as this thin cell and short search let it go", "the search could add or remove atoms at the chemical potentials given, as if from a reservoir, and the interface energy includes what that gained; had the two crystals been their only source, with pure elements left over, the same cells would give 0.18 J/m², or less if those elements reacted in turn", "the calculated gap is 0.2 to 0.4 eV narrower than the measured one"]}, "run_times": ["structure search with the learned potential PET-MAD, 4 runs (77 to 166 atoms): 356 to 1,253 s each on 16 vCPUs (AMD EPYC, Intel Xeon).", "r²SCAN relaxation in our DFT code, 4 runs (77 to 166 atoms): 74 to 484 s each on 16 vCPUs (AMD EPYC, Intel Xeon).", "r²SCAN single point in our DFT code (166 atoms): 1,255 s on 16 vCPUs (AMD EPYC).", "r²SCAN single point in our DFT code, 3 runs (77 to 140 atoms): 99 to 286 s each on 16 vCPUs (AMD EPYC)."]}